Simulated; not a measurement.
{"formula": "Sr2Au3Zn5", "space_group": "Ibam", "property": "relaxed structure and formation energy", "method": {"name": "r²SCAN", "program": "dft", "known_error": "On alloys and other crystals with few anions or none in our tests, it missed measured formation enthalpies by 0.05 eV per atom and volumes by 1.5% on average. Its competing phases and elements may have used any of our builds. Put on one zero, their energies agreed within 0.13 meV per atom in nine of ten, but about one magnetic run in fifty ended in another state."}, "notes": ["A learned potential took the relaxation's first steps, and DFT finished it. No distortion of lower symmetry was looked for, except any that an order of spins or orbitals brings, so the crystal may be unstable against one.", "The values with spin–orbit coupling rest on a further run, with no atom moved. All the others leave it out.", "The hull is built from a list of measured and predicted phases of these elements, in the same method. Most of those were relaxed by a learned potential and then loosely by DFT, which in a few left the potential's cell as it was.", "In our tests the cohesive energies of 22 transition metals missed by 0.4 eV per atom on average, and a compound carries its elements' errors in proportion.", "The states at the Fermi level are averaged over about 0.1 eV.", "A label such as Au1 counts that element's sites, in the structure's order.", "The formation energy is relative to fcc Sr (ferromagnetic in r²SCAN, unlike the real metal; the moments lower that metal by about 8 meV per Sr atom), fcc Au and hcp Zn.", "Our list of phases has no other structure of this formula, so none was compared."], "values": {"formation_energy_eV_per_atom": -0.484, "energy_above_hull_meV_per_atom": 17, "cohesive_energy_eV_per_atom": 2.61, "band_gap_eV": 0.0, "states_at_fermi_level_per_eV_per_atom": 0.43, "unenhanced_sommerfeld_coefficient_mJ_per_K2_per_mol_of_atoms": 1.0, "density_g_per_cm3": 8.68, "volume_Å3_per_atom": 20.9, "magnetic_order": "none", "formation_energy_with_spin_orbit_eV_per_atom": -0.493, "band_gap_with_spin_orbit_eV": 0.0, "states_at_fermi_level_with_spin_orbit_per_eV_per_atom": 0.43, "dimensions_of_bonding": 3, "is_polar": false, "nearest_neighbours_Å": {"Zn–Zn": 2.58, "Au–Zn": 2.59, "Sr–Au": 3.27}, "neighbours": {"Sr": "6 Au at 3.27 to 3.38 Å and 11 Zn at 3.37 to 3.67 Å", "Au1": "4 Zn at 2.62 Å, 2 Au at 3.14 Å and 4 Sr at 3.34 Å", "Au2": "5 Zn (1 at 2.59, 2 at 2.62 and 2 at 2.66 Å) and 4 Sr (1 at 3.27, 1 at 3.36 and 2 at 3.38 Å)", "Zn1": "4 Au at 2.66 Å, 4 Zn (2 at 2.83 and 2 at 3.14 Å) and 4 Sr at 3.60 Å [distorted cuboctahedron]", "Zn2": "5 Zn (2 at 2.58, 1 at 2.83 and 2 at 3.14 Å), 2 Au at 2.62 Å and 4 Sr (2 at 3.47 and 2 at 3.48 Å) [1 more Au at 3.43 Å]", "Zn3": "2 Zn at 2.58 Å, 3 Au (1 at 2.59 and 2 at 2.62 Å) and 5 Sr at 3.37 to 3.67 Å"}, "lowest_mixture_of_other_formulas": [{"formula": "SrAu2Zn2", "space_group": "I4/mmm", "share_of_atoms": 0.407, "formation_energy_eV_per_atom": -0.558, "structure_is_from": "OQMD"}, {"formula": "Sr3Au4Zn4", "space_group": "Immm", "share_of_atoms": 0.378, "formation_energy_eV_per_atom": -0.598, "structure_is_from": "OQMD"}, {"formula": "Sr4Zn51", "space_group": "R-3", "share_of_atoms": 0.216, "formation_energy_eV_per_atom": -0.219, "structure_is_from": "the Materials Project"}], "energy_above_that_mixture_meV_per_atom": 17}, "structure": {"cell": {"a": 10.646, "b": 12.513, "c": 6.276}, "sites": [["Sr", "8j", 0.2345, 0.1258, 0], ["Au", "4a", 0, 0, 0.25], ["Au", "8j", 0.1485, 0.3844, 0], ["Zn", "4b", 0.5, 0, 0.25], ["Zn", "8g", 0, 0.2738, 0.25], ["Zn", "8j", 0.1096, 0.8606, 0]], "relaxed_in": "r²SCAN", "before_relaxation": {"source": "a calculated one from the Alexandria database", "space_group": "Ibam", "cell": {"a": 10.912, "b": 12.688, "c": 6.263}, "sites": [["Sr", "8j", 0.2326, 0.1264, 0], ["Au", "4a", 0, 0, 0.25], ["Au", "8j", 0.1517, 0.3849, 0], ["Zn", "4b", 0.5, 0, 0.25], ["Zn", "8g", 0, 0.2762, 0.25], ["Zn", "8j", 0.1098, 0.8593, 0]]}}, "notes_on_the_results": {"notes": ["The relaxed crystal is itself among the listed phases, one from Alexandria.", "No lower state came from starting with parallel spins."]}, "run_times": {"relaxation_and_ground_state": ["The learned potential PET-MAD, first guess at the structure, which DFT may not use (20 atoms): 12 s on 4 vCPUs (AMD EPYC).", "r²SCAN single point, 5 runs (20 atoms): from 38 s (96 k-points, light settings) to 1.8 min (96 k-points, spin-polarised, light settings) on 4 vCPUs, summing to 4.8 min.", "r²SCAN relaxation (20 atoms, 96 k-points, 6 steps): 4 s on one H100 GPU.", "r²SCAN single point with band energies (20 atoms, 144 k-points, bands at 117 k-points): 5.3 min on 4 vCPUs (AMD EPYC 7R43).", "r²SCAN single point with density of states (20 atoms, 45 k-points, 360-point k-mesh for the density of states): 2.3 min on 4 vCPUs (Intel Xeon Platinum 8175M).", "r²SCAN+SOC single point with density of states (20 atoms, 45 k-points, 360-point k-mesh for the density of states): 39 s on 16 vCPUs (AMD EPYC).", "Together these used 61 vCPU-minutes and 4 s of an H100."]}}